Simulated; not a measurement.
{"material": "Pt(111) on Al-ended Ti₂AlN(0001) (211 MAX structure)", "family": "metal films on ceramics with which they would react", "design": {"metal": "Pt(111)", "substrate": "Ti2AlN(0001):Al"}, "interface": "Pt(111) on Al-ended Ti₂AlN(0001) (211 MAX structure)", "metal_structure": "fcc", "model": "A clean film on a clean face, at 0 K. It is strained to a common cell with at least six of its atoms to a layer, and never to a smaller one or a multiple of that, even where the two lattices match, so it usually meets the face at many different sites. The work of adhesion is the work to part them, or twice the metal's surface energy if that is less. The contact angle follows from it by the Young–Dupré equation.", "method": "r²SCAN+rVV10 with PAW at 450 eV, in the DFT code. The learned potential PET-MAD searched for the face's reconstruction and the film's placing, and DFT relaxed the lowest that it found, with the ceramic's lower half held and the film's outer layers rigid. There is no dipole correction. The metal's surface energy is for the film's own strain, by r²SCAN+rVV10, with its own PAW datasets and a smooth cutoff centred on 570 eV. The crystal was strained in the plane as the film is, and its planes' spacing was relaxed. A slab of eight such planes, with one cell in the plane and so no room to reconstruct, was relaxed, and counted from that crystal. With no strain that method gives 2.08 J/m², against 2.10 at 450 eV in the DFT code. Each material's crystal, the ceramic's surface energy and an insulator's band edges were calculated once beforehand, and aren't among this design's timed runs. The crystals and edges are from the DFT code, and a surface energy whose method isn't given above is from the DFT code.", "check_against_measurements": {"summary": "This method failed its check. On 45 pairs that would react, changes in the work of adhesion were 1.3 J/m² from those of liquid drops, mostly read at second hand, where 0.45 was allowed and predicting none gives 0.94. Under half of the large changes had the right sign. The drops' works were divided by 0.78, for temperature. A real drop lies on the products of its reaction, while this film lies on the unreacted crystal. The angle was not scored, and the height and any barrier are unchecked.", "properties": {}}, "warnings": ["This face's ending names its highest atoms, or an ionic crystal's highest cation, which needn't make up its whole outer plane."], "caution": "Some of these results are doubtful; see the notes after them.", "work_of_adhesion_J_per_m2": 3.34, "work_to_part_J_per_m2": 4.83, "work_to_part_before_sides_relax_J_per_m2": 5.02, "work_to_part_by_PET_MAD_J_per_m2": 3.93, "given_back_as_sides_relax_J_per_m2": {"film": 0.12, "ceramic": 0.07}, "contact_angle_degrees": 0, "metal_surface_energy_J_per_m2": 1.67, "ceramic_surface_energy_mean_of_both_faces_J_per_m2": 2.55, "first_layer_above_highest_ceramic_atom_angstrom": 2.12, "first_layer_to_nearest_ceramic_atom": {"Pt–Al": {"least_angstrom": 2.42, "mean_angstrom": 2.47, "film_atoms": 9, "film_atoms_near_the_least": 9, "near_means_within_angstrom": 0.35}, "Pt–Ti": {"least_angstrom": 4.15, "mean_angstrom": 4.52, "film_atoms": 9, "film_atoms_near_the_least": 4, "near_means_within_angstrom": 0.35}, "Pt–N": {"least_angstrom": 5.35, "mean_angstrom": 5.65, "film_atoms": 9, "film_atoms_near_the_least": 7, "near_means_within_angstrom": 0.35}}, "in_the_top_angstrom_of_a_cell_of_the_bare_face": "1 Al", "area_angstrom2": 53.5, "film_principal_strains": [-0.0561, -0.0561], "angle_as_laid_between_film_shortest_in_plane_bond_and_face_shortest_repeat_degrees": 19.1, "k_mesh": [4, 4, 1], "crystals": ["Ti₂AlN is indexed in P63/mmc, with a = 2.971 Å, c = 13.601 Å, as DFT relaxed it. It started from the Materials Project's entry mp-4978, which PET-MAD relaxed first."], "structure_relaxed_by_PET_MAD": {"cell_angstrom": [[-1.485, 7.719, 0.0], [-5.942, -5.146, 0.0], [0.0, 0.0, 31.746]], "elements": ["Al", "Al", "Al", "Al", "Al", "Al", "Al", "Ti", "Ti", "Ti", "Ti", "Ti", "Ti", "Ti", "N", "N", "N", "N", "N", "N", "N", "Ti", "Ti", "Ti", "Ti", "Ti", "Ti", "Ti", "Al", "Al", "Al", "Al", "Al", "Al", "Al", "Ti", "Ti", "Ti", "Ti", "Ti", "Ti", "Ti", "N", "N", "N", "N", "N", "N", "N", "Ti", "Ti", "Ti", "Ti", "Ti", "Ti", "Ti", "Pt", "Pt", "Pt", "Pt", "Pt", "Pt", "Pt", "Pt", "Pt", "Pt", "Pt", "Pt", "Pt", "Pt", "Pt", "Pt", "Pt", "Pt", "Pt", "Pt", "Pt", "Pt", "Pt", "Pt", "Pt", "Pt", "Pt", "Pt", "Pt", "Pt", "Pt", "Pt", "Pt", "Pt", "Pt", "Pt"], "positions_angstrom": [[-6.08, -1.682, 16.867], [-4.411, 0.703, 16.873], [-3.112, 3.288, 16.826], [-5.993, 3.617, 16.835], [-2.77, -1.781, 16.835], [-1.486, 0.866, 16.84], [-1.373, 6.112, 16.874], [-4.457, -0.878, 14.593], [-2.98, 1.697, 14.608], [-1.5, 4.295, 14.593], [-4.457, 4.285, 14.574], [-1.468, -0.861, 14.609], [-5.949, -3.418, 14.607], [-5.926, 1.72, 14.595], [-5.942, -0.003, 13.447], [-4.453, 2.566, 13.429], [-2.97, 5.149, 13.43], [-4.463, -2.577, 13.428], [-2.97, -0.01, 13.444], [-1.494, 2.572, 13.444], [-5.937, -5.144, 13.444], [-5.948, -1.717, 12.269], [-4.457, 0.848, 12.269], [-2.97, 3.424, 12.268], [-5.945, 3.426, 12.267], [-2.97, -1.717, 12.267], [-1.486, 0.853, 12.272], [-1.481, 6.002, 12.269], [-4.456, -0.858, 10.035], [-2.971, 1.715, 10.035], [-1.485, 4.288, 10.035], [-4.456, 4.288, 10.035], [-1.485, -0.858, 10.035], [-5.942, -3.431, 10.035], [-5.942, 1.715, 10.035], [-5.944, -1.714, 7.791], [-4.458, 0.859, 7.791], [-2.973, 3.432, 7.791], [-5.944, 3.432, 7.791], [-2.973, -1.714, 7.791], [-1.487, 0.859, 7.791], [-1.487, 6.005, 7.791], [-5.944, 0.002, 6.629], [-4.459, 2.575, 6.629], [-2.973, 5.148, 6.629], [-4.459, -2.571, 6.629], [-2.973, 0.002, 6.629], [-1.488, 2.575, 6.629], [-0.002, 0.002, 6.629], [-4.458, -0.856, 5.5], [-2.973, 1.717, 5.5], [-1.487, 4.29, 5.5], [-4.458, 4.29, 5.5], [-1.487, -0.856, 5.5], [-5.944, -3.429, 5.5], [-5.944, 1.717, 5.5], [-7.886, -1.751, 18.95], [-3.942, 1.714, 19.041], [-8.91, 3.398, 19.247], [-5.939, -0.029, 18.782], [-4.964, 6.861, 18.959], [-8.448, 0.824, 19.029], [-6.912, 5.088, 19.022], [-4.453, 4.259, 18.732], [-6.452, 2.516, 18.956], [-8.908, -0.62, 21.465], [-4.947, 2.819, 21.47], [-8.418, -3.177, 21.578], [-6.92, 1.092, 21.478], [-4.46, 0.24, 21.484], [-9.407, 1.944, 21.575], [-6.426, -1.466, 21.476], [-5.436, 5.386, 21.46], [-7.406, 3.673, 21.574], [-3.943, 5.647, 23.979], [-5.924, 3.932, 23.979], [-3.448, 3.074, 23.979], [-7.904, 2.217, 23.979], [-5.429, 1.359, 23.979], [-2.953, 0.501, 23.979], [-7.409, -0.356, 23.979], [-4.934, -1.214, 23.979], [-6.914, -2.929, 23.979], [-7.904, -1.786, 26.246], [-3.943, 1.645, 26.246], [-8.895, 3.36, 26.246], [-5.924, -0.07, 26.246], [-4.934, 6.791, 26.246], [-8.4, 0.787, 26.246], [-6.914, 5.075, 26.246], [-4.438, 4.218, 26.246], [-6.419, 2.502, 26.246]]}, "structure_relaxed_by_DFT": {"cell_angstrom": [[-1.485, 7.719, 0.0], [-5.942, -5.146, 0.0], [0.0, 0.0, 31.746]], "elements": ["Al", "Al", "Al", "Al", "Al", "Al", "Al", "Ti", "Ti", "Ti", "Ti", "Ti", "Ti", "Ti", "N", "N", "N", "N", "N", "N", "N", "Ti", "Ti", "Ti", "Ti", "Ti", "Ti", "Ti", "Al", "Al", "Al", "Al", "Al", "Al", "Al", "Ti", "Ti", "Ti", "Ti", "Ti", "Ti", "Ti", "N", "N", "N", "N", "N", "N", "N", "Ti", "Ti", "Ti", "Ti", "Ti", "Ti", "Ti", "Pt", "Pt", "Pt", "Pt", "Pt", "Pt", "Pt", "Pt", "Pt", "Pt", "Pt", "Pt", "Pt", "Pt", "Pt", "Pt", "Pt", "Pt", "Pt", "Pt", "Pt", "Pt", "Pt", "Pt", "Pt", "Pt", "Pt", "Pt", "Pt", "Pt", "Pt", "Pt", "Pt", "Pt", "Pt", "Pt"], "positions_angstrom": [[-6.09, -1.69, 16.85], [-4.416, 0.701, 16.858], [-3.097, 3.255, 16.819], [-6.024, 3.61, 16.829], [-2.755, -1.76, 16.828], [-1.492, 0.855, 16.807], [-1.378, 6.105, 16.856], [-4.451, -0.882, 14.596], [-2.977, 1.697, 14.602], [-1.504, 4.288, 14.595], [-4.457, 4.282, 14.578], [-1.472, -0.862, 14.602], [-5.949, -3.426, 14.6], [-5.927, 1.722, 14.598], [-5.941, -0.004, 13.456], [-4.451, 2.568, 13.431], [-2.973, 5.148, 13.431], [-4.46, -2.581, 13.431], [-2.969, -0.011, 13.442], [-1.492, 2.571, 13.441], [-5.936, -5.145, 13.442], [-5.944, -1.714, 12.266], [-4.458, 0.852, 12.267], [-2.97, 3.427, 12.264], [-5.943, 3.428, 12.264], [-2.97, -1.716, 12.264], [-1.485, 0.855, 12.268], [-1.481, 6.002, 12.267], [-4.456, -0.858, 10.035], [-2.971, 1.715, 10.035], [-1.485, 4.288, 10.035], [-4.456, 4.288, 10.035], [-1.485, -0.858, 10.035], [-5.942, -3.431, 10.035], [-5.942, 1.715, 10.035], [-5.944, -1.714, 7.791], [-4.458, 0.859, 7.791], [-2.973, 3.432, 7.791], [-5.944, 3.432, 7.791], [-2.973, -1.714, 7.791], [-1.487, 0.859, 7.791], [-1.487, 6.005, 7.791], [-5.944, 0.002, 6.629], [-4.459, 2.575, 6.629], [-2.973, 5.148, 6.629], [-4.459, -2.571, 6.629], [-2.973, 0.002, 6.629], [-1.488, 2.575, 6.629], [-0.002, 0.002, 6.629], [-4.458, -0.856, 5.5], [-2.973, 1.717, 5.5], [-1.487, 4.29, 5.5], [-4.458, 4.29, 5.5], [-1.487, -0.856, 5.5], [-5.944, -3.429, 5.5], [-5.944, 1.717, 5.5], [-7.887, -1.758, 18.962], [-3.944, 1.702, 19.05], [-8.911, 3.385, 19.229], [-5.941, -0.04, 18.802], [-4.97, 6.848, 18.973], [-8.448, 0.813, 19.031], [-6.914, 5.075, 19.017], [-4.453, 4.247, 18.732], [-6.449, 2.502, 18.969], [-8.911, -0.628, 21.469], [-4.946, 2.816, 21.483], [-8.418, -3.182, 21.588], [-6.92, 1.086, 21.497], [-4.457, 0.232, 21.503], [-9.406, 1.937, 21.583], [-6.427, -1.474, 21.491], [-5.433, 5.378, 21.464], [-7.405, 3.668, 21.582], [-3.942, 5.667, 23.966], [-5.923, 3.952, 23.966], [-3.447, 3.094, 23.966], [-7.903, 2.237, 23.966], [-5.428, 1.379, 23.966], [-2.952, 0.521, 23.966], [-7.408, -0.336, 23.966], [-4.932, -1.194, 23.966], [-6.913, -2.909, 23.966], [-7.903, -1.766, 26.232], [-3.942, 1.665, 26.232], [-8.894, 3.38, 26.232], [-5.923, -0.05, 26.232], [-4.932, 6.811, 26.232], [-8.398, 0.807, 26.232], [-6.913, 5.095, 26.232], [-4.437, 4.238, 26.232], [-6.418, 2.522, 26.232]]}, "work_of_adhesion_is_capped": "The calculated work to part is larger than the metal's own work of cohesion, so the work of adhesion is the latter. The work to part is the interface's, and a margin of under about 0.1 J/m² doesn't settle which would break first.", "notes_on_the_results": {"warnings": ["To fit the cell, the film's area is reduced by over 5%. The metal's surface energy is that strained film's. The comparison with measurements used unstrained ones, so it doesn't test this one.", "The work to part, the contact angle and any cap on the work of adhesion are the strained film's too. A thick film or a drop would shed the strain, and its values would need a less strained cell.", "By PET-MAD's energies of known phases, these two would react, by 0.58 eV an atom. This is their contact before any new phase has grown."]}, "run_times": ["search of a film's placings with PET-MAD (92 atoms): 35 s on 16 vCPUs (Intel Xeon).", "r²SCAN+rVV10 relaxation of a slab, 5 runs (36 to 92 atoms): 25 to 341 s each on 16 vCPUs (AMD EPYC).", "r²SCAN+rVV10 relaxation of a metal's crystal and slab, 2 runs (8 atoms): 28 to 33 s each on 16 vCPUs (AMD EPYC)."]}